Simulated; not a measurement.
{"formula": "YMg3Co", "space_group": "P2_1/m", "property": "magnetic ground state among collinear orders", "method": {"name": "r²SCAN", "program": "dft", "known_error": "On metals of V to Ni other than oxides and halides in our tests, it told rightly whether a magnet has a net moment or is an antiferromagnet in 82 of 96, made strong magnets' net moments 14% too large on average, and gave moments to 13 of 22 that have no magnetic order. Its competing phases and elements may have used any of our builds. Put on one zero, their energies agreed within 0.13 meV per atom in nine of ten, but about one magnetic run in fifty ended in another state."}, "notes": ["The moments are spins alone, and a site's is that within a sphere whose radius is about 0.4 of its atom's shortest bond.", "r²SCAN puts the magnetic metals Cr, Fe and Co too low in energy beside many of their compounds, so one that has been made can seem unstable, most of all where that element is among its competing phases.", "Plain r²SCAN's moments in the antiferromagnetic metals that we tested were about right where the measured ones are large, but 1 to 2 μB too high where those are about 2 μB or less. Plain r²SCAN also gives moments, small or large, to many metals that have no magnetic order."], "caution": "Some of these results are doubtful; see the notes after them.", "structure": {"cell": {"a": 5.232, "b": 5.844, "c": 7.256, "beta": 105.1}, "sites": [["Y", "2e", 0.1126, 0.25, 0.4104], ["Mg", "2e", 1.0051, 0.25, 0.8931], ["Mg", "4f", 0.4778, 0.5028, 0.7889], ["Co", "2e", 0.6663, 0.25, 0.5399]], "relaxed_in": "r²SCAN", "starting_structure": "a calculated one from the Alexandria database"}, "values": {"magnetic_order": "antiferromagnetic", "kind_of_order_is_decided_in_this_method": true, "net_moment_μB_per_formula_unit": 0.0, "site_moments_μB": {"Y": [0.04, -0.04], "Co": [1.27, -1.27]}, "list_of_orders": [{"order": "the ground state's order (spins opposed in all of the Co–Co pairs at 3.36 Å, all at 4.68 Å and all at 7.20 Å)", "energy_meV_per_magnetic_atom": -11.8}, {"order": "spins opposed in none of the Co–Co pairs at 3.36 Å, all at 4.68 Å and all at 7.20 Å", "energy_meV_per_magnetic_atom": -9.5}, {"order": "spins opposed in half of the Co–Co pairs at 3.36 Å, half at 4.68 Å and none at 7.20 Å", "energy_meV_per_magnetic_atom": -8.0}, {"order": "spins opposed in none of the Co–Co pairs at 3.36 Å, all at 4.68 Å and none at 7.20 Å", "energy_meV_per_magnetic_atom": -5.4}, {"order": "parallel spins", "energy_meV_per_magnetic_atom": 0}]}, "ground_state": {"method": "r²SCAN", "program": "dft", "energy_above_hull_meV_per_atom": 111}, "notes_on_the_results": {"notes": ["By their coarse meshes of k-points, the list's energies can be several meV off.", "Spins are opposed in all of the Co–Co pairs at 3.37 Å and in all at 4.70 Å.", "This is the lowest state found from 13 collinear starts. The list's distances and energies, per Co, are from rougher runs with fewer k-points, on the structure relaxed from parallel spins. With the two compared states relaxed and with the full k-points, this state lies 17.3 meV per Co below parallel spins. The list leaves out further states, from −4.1 up."]}}